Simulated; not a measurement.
{"formula": "FeZn3", "space_group": "Pm-3m", "property": "optical response and colour of a metal", "method": {"name": "r²SCAN", "program": "dft", "known_error": "In our tests on 21 metals, its reflectance near 633 nm missed the measured one by 4 percentage points in the median, but by 19 to 28 in copper, TiN and AuAl₂, and in an earlier test by 38 in VN."}, "notes": ["The spectrum is that of independent particles, without local fields or spin–orbit coupling. The free electrons' damping isn't calculated, but taken as 0.1 eV. The transitions between bands are smeared by 0.1 eV, and their lifetimes, which would smooth peaks and dips, are left out.", "A reflectance is a flat surface's at normal incidence, and the colour is that of its mirror reflection in daylight. They and ε are means over polarisations. The film is free-standing and has that mean ε, and the sunlight is AM1.5G. The sphere is far smaller than the wavelength, and a value for a range is a mean over photon energy. The dip is the lowest clear local minimum from 390 to 750 nm, and its place is only rough.", "These are the figures of the magnetic order that is given, and can change much with that order. The plasma energy and colour can be far off if the moments are false.", "The lowest plasmon is taken as the first energy at which ε₁ rises through zero with an ε₂ under 2, or under 5 if that zero is sharp. The strongest peak of energy loss can lie far higher. Over 8 eV ε₁ often grazes zero, so the plasmon can be many eV wide, and another zero could have counted. Its energy hasn't been tested against measurement.", "The remaining notes are on the crystal's structure and ground state.", "r²SCAN puts the magnetic metals Cr, Fe and Co too low in energy beside many of their compounds, so one that has been made can seem unstable, most of all where that element is among its competing phases.", "r²SCAN can give a metal moments that are too large, or that the real one lacks, and can choose the wrong order."], "caution": "The crystal's structure or ground state is in some doubt; see the notes after the results.", "structure": {"cell": {"a": 3.734}, "sites": [["Fe", "1a", 0, 0, 0], ["Zn", "3c", 0, 0.5, 0.5]], "relaxed_in": "r²SCAN", "starting_structure": "a calculated one from the Open Quantum Materials Database"}, "values": {"unscreened_plasma_energy_of_free_electrons_eV": 6.96, "lowest_plasmon_eV": 14.28, "interband_onset_eV": null, "reflectance_percent": {"450 nm": 48, "550 nm": 49, "633 nm": 48, "650 nm": 47}, "permittivity_at_633_nm": {"ε1": 3.3, "ε2": 17}, "dip_in_reflectance": {"wavelength_nm": 720, "reflectance_percent": 43}, "interband_ε2": {"0.5 eV": 15, "0.75 eV": 5.9, "1 eV": 7.7, "1.25 eV": 8.1, "1.5 eV": 9.0, "2 eV": 16, "3 eV": 13, "5 eV": 10}, "colour_CIELAB": {"L*": 75, "a*": -1, "b*": 1, "C*": 1}, "sunlight_absorbed_by_an_opaque_piece_percent": 40, "daylight_through_a_10_nm_film_percent": 27, "absorption_of_a_small_sphere_in_water_um2_per_um3": {"400 to 700 nm": 16, "700 to 1350 nm": 8.8}, "mean_interband_ε2_from_800_to_2500_nm": 8.1}, "ground_state": {"method": "r²SCAN", "program": "dft", "energy_above_hull_meV_per_atom": 2, "magnetic_order": "ferromagnetic"}, "notes_on_the_results": {"notes": ["The mean ε₁ first rises through zero at 1.63 eV, but with an ε₂ of 11 that is too damped to count as a plasmon. The lowest zero that is sharp, or has little loss, is the plasmon at 14.28 eV.", "Up to 8 eV, the mean ε₂ of the transitions between bands has local peaks of 16 at 2.2 eV, 19 at 3.6 eV and 18 at 4.3 eV. It is already over 1 at 0.3 eV, the lowest energy that is looked at, so no onset is given. A clear window, in which it stays under 1 just above the plasmon, is looked for only where the plasmon lies under 5 eV.", "Between 0.5 and 5 eV, a small sphere of it in water absorbs with its most prominent peak at 3.08 eV, where its cross-section for each volume is 23 μm² per μm³ and ε is 1.5 + 12i. By 5 eV that cross-section has risen further, to 47. The sphere's plasmon needs ε₁ near −3.5 and a small ε₂.", "The remaining notes are on the crystal's structure and ground state.", "Learned potentials relaxed some other structures of this formula and put them higher, and DFT didn't calculate them, so one may still be lower."]}, "run_times": {"this_property": ["r²SCAN single point with independent-particle optics (4 atoms, 4,394 k-points, 23 empty bands, k·p interpolation between the k-points, spin-polarised): 4.4 min on 4 vCPUs (AMD EPYC)."]}}